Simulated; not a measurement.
{"series": "Single impacts of Cl on a free sheet of graphene, along the normal, aimed at a point 0.1 Å from the highest C atom", "what_changes": "the impact's energy", "about": "These values are gathered from the members' own records, and the series may have further members that aren't given here. A pair of members is compared in the methods that have both. The methods disagree on it if two put it in opposite orders, each by more than any stated margin, and it's otherwise too close to tell if one is within that margin. Signs are counted likewise. A percentage is null where the mean size is within the margin. Agreement between methods doesn't show that they're right.", "quantities": [{"quantity": "the share of its energy that the projectile takes away, in %", "methods_and_checks": ["Each value is from one trajectory of a neutral atom into a slab at rest, by Born–Oppenheimer dynamics in VASP in the functional that is named. It hasn't been checked against measurements. The periodic cells are small, which can change what leaves and the damage. Such cells were tested against much larger ones with Ar, on a learned potential. Where either cell lost an atom off its top, both lost as many in about 70%. The counts of broken bonds differed by 28% of their mean. Bonds are judged by distance."], "members": [{"member": "5 eV", "note": "In r²SCAN: The Cl is reflected, but lacks 0.08 eV along the normal to get away, and so would fall back, which wasn't followed. Nothing else leaves within 164 fs. No bond is left broken or new. Its own record lists a doubt.", "r²SCAN": 0.0}, {"member": "25 eV", "note": "In r²SCAN: The Cl is reflected, and keeps 0.91 eV (3.6% of its energy). Nothing else leaves within 344 fs. No bond is left broken or new.", "r²SCAN": 3.6}]}, {"quantity": "the projectile's greatest depth beneath the host's highest atom, in Å", "methods_and_checks": ["Each value is from one trajectory of a neutral atom into a slab at rest, by Born–Oppenheimer dynamics in VASP in the functional that is named. It hasn't been checked against measurements."], "members": [{"member": "5 eV", "note": "Its own record lists a doubt.", "r²SCAN": -1.48}, {"member": "25 eV", "r²SCAN": -0.46}]}, {"quantity": "the greatest kinetic energy of any of the slab's atoms, in eV", "methods_and_checks": ["Each value is from one trajectory of a neutral atom into a slab at rest, by Born–Oppenheimer dynamics in VASP in the functional that is named. It hasn't been checked against measurements."], "members": [{"member": "5 eV", "note": "Its own record lists a doubt.", "r²SCAN": 1.9}, {"member": "25 eV", "r²SCAN": 12.76}]}, {"quantity": "the potential energy at the step with the greatest force on the projectile, in eV", "methods_and_checks": ["Single points in VASP on structures from one r²SCAN trajectory for each member, counted from the slab at rest and the projectile far away. All the methods share those structures, and what an impact leaves is partly chance, so their agreement doesn't make a jump between members a trend. No such energy has been checked against a measurement."], "members": [{"member": "5 eV", "note": "Its own record lists a doubt.", "r²SCAN": 2.91, "r²SCAN+rVV10": 2.76, "PBEsol": 2.34, "RPBE": 3.35}, {"member": "25 eV", "r²SCAN": 11.99, "r²SCAN+rVV10": 11.85, "PBEsol": 11.06, "RPBE": 12.44}], "agreement": {"margin": 0.2, "all methods": {"on_each_member's_sign": {"agree": 2, "disagree": 0}, "on_each_pair's_order": {"agree": 1, "disagree": 0}}, "r²SCAN+rVV10 against r²SCAN": {"on_each_member's_sign": {"agree": 2, "disagree": 0}, "on_each_pair's_order": {"agree": 1, "disagree": 0}, "mean_difference": -0.145, "mean_absolute_difference_as_percent_of_the_mean_size": 1.9, "mean_absolute_difference_in_changes_between_members_as_percent_of_their_mean_size": 0.1}, "PBEsol against r²SCAN": {"on_each_member's_sign": {"agree": 2, "disagree": 0}, "on_each_pair's_order": {"agree": 1, "disagree": 0}, "mean_difference": -0.75, "mean_absolute_difference_as_percent_of_the_mean_size": 10.1, "mean_absolute_difference_in_changes_between_members_as_percent_of_their_mean_size": 4.0}, "RPBE against r²SCAN": {"on_each_member's_sign": {"agree": 2, "disagree": 0}, "on_each_pair's_order": {"agree": 1, "disagree": 0}, "mean_difference": 0.445, "mean_absolute_difference_as_percent_of_the_mean_size": 6.0, "mean_absolute_difference_in_changes_between_members_as_percent_of_their_mean_size": 0.1}}}]}